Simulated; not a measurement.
{"formula": "NaPuO(AsO4)", "space_group": "C2/c", "property": "electric field gradients and quadrupole couplings", "method": {"name": "r²SCAN+U (U = 1 eV on Pu)", "program": "dft", "known_error": "In our tests on 74 crystals, none a known magnet or with a U, 83 quadrupole couplings lay typically 10% from the measured ones, but small ones can be far off, and in four salts with nearly degenerate d orbitals Fe's Mössbauer splittings were mostly 1.6 to 3 times too large."}, "notes": ["The gradients are for atoms at rest. Vzz is the tensor's principal value of largest size. A coupling is the size of eQVzz/h, for the isotope's tabulated quadrupole moment Q (Stone, IAEA, INDC(NDS)-0833, 2021). A site's number counts its element's sites in the structure's order.", "Spin–orbit coupling is left out, which can move the gradients at and beside Pu. In our tests it moved some heavy elements' by next to nothing, and Bi's in Bi₂Se₃ by over half.", "The gradients are those of the magnetic state, whose order, uneven filling of the orbitals or slight distortion can give a site a gradient or an asymmetry that the structure's symmetry forbids. Where it makes a site's atoms differ, the largest is given. An NQR line leaves out the hyperfine field of that order, which would split it.", "The remaining notes are on the crystal's structure and ground state.", "r²SCAN+U can choose the wrong magnetic order, or give one to a crystal that really has none."], "caution": "The crystal's structure or ground state is in some doubt; see the notes after the results.", "structure": {"cell": {"a": 7.354, "b": 9.342, "c": 7.812, "beta": 114.34}, "sites": [["Na", "4e", 0, 0.3308, 0.25], ["Pu", "4a", 0, 0, 0], ["As", "4e", 0, 0.6716, 0.25], ["O", "4e", 0, 0.0832, 0.25], ["O", "8f", 0.0985, 0.2238, 0.6327], ["O", "8f", 0.1714, 0.4391, 0.9037]], "relaxed_in": "r²SCAN+U (U = 1 eV on Pu)", "starting_structure": "a calculated one from the Alexandria database"}, "values": {"sites": {"Na": {"Vzz_1e21_V_per_m2": -1.58, "asymmetry": 0.56, "isotope": "23Na", "quadrupole_coupling_size_MHz": 3.98, "highest_NQR_line_MHz": 2.09}, "Pu": {"Vzz_1e21_V_per_m2": null}, "As": {"Vzz_1e21_V_per_m2": -1.39, "asymmetry": 0.6, "Vzz_axis": "along b", "isotope": "75As", "quadrupole_coupling_size_MHz": 10.4, "highest_NQR_line_MHz": 5.52}, "O1": {"Vzz_1e21_V_per_m2": -2.32, "asymmetry": 0.5, "isotope": "17O", "quadrupole_coupling_size_MHz": 1.44, "highest_NQR_line_MHz": 0.412}, "O2": {"Vzz_1e21_V_per_m2": 12.4, "asymmetry": 0.14, "isotope": "17O", "quadrupole_coupling_size_MHz": 7.66, "highest_NQR_line_MHz": 2.29}, "O3": {"Vzz_1e21_V_per_m2": 12.2, "asymmetry": 0.13, "isotope": "17O", "quadrupole_coupling_size_MHz": 7.58, "highest_NQR_line_MHz": 2.27}}}, "ground_state": {"method": "r²SCAN+U", "program": "dft", "energy_above_hull_meV_per_atom": 49, "magnetic_order": "ferromagnetic", "kind_of_order_is_decided_in_this_method": false}, "notes_on_the_results": {"notes": ["In 10²¹ V/m², Vzz comes out as −24.1 (asymmetry 0.56) at Pu. That isn't given as a value, since the f shell may be partly filled, and this calculation can't be relied on for which of its orbitals are filled.", "By Löwdin's projections, As's p orbital along the axis of Vzz holds 0.66 electrons, and the two across it 0.66 each on average. These counts move charge from anions to cations, so they compare only between sites with like neighbours, and to about 0.03 electron. In our tests an imbalance of under 0.2 electron followed the gradient poorly.", "The remaining notes are on the crystal's structure and ground state.", "The ground state's moments on plutonium are the spins alone, without the orbital moments that spin–orbit coupling brings. The real moments on plutonium, and their order, may be quite different, or they may vanish.", "The magnetic order is undecided, since the lowest states are too close to rank with confidence.", "The electrons with a U may settle in several states, and this is the lowest that a search found in this cell."]}, "run_times": {"this_property": ["r²SCAN+U single point with electric field gradients (16 atoms, 192 k-points, spin-polarised): 54 s on 16 vCPUs (Intel Xeon).", "r²SCAN+U single point (16 atoms, 192 k-points, spin-polarised): 84 s on 16 vCPUs (Intel Xeon).", "Together these used 37 vCPU-minutes."]}}